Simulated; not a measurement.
{"subject": "Segregation of N as an interstitial to the Σ5 (310)[001] symmetric tilt boundary of RuAl (CsCl type)", "series": ["Guests as interstitials at the Σ5 (310)[001] symmetric tilt boundary of RuAl (CsCl type), in which the guest changes", "N as an interstitial at the grain boundaries of RuAl (CsCl type), in which the boundary changes"], "method": "Plane-wave PAW r²SCAN, at a cutoff of 510 eV, with no spin–orbit coupling, zero-point energy or entropy. The periodic cell has 156 sites and one guest for every 0.84 nm² of the boundary, 8.9 Å from its images. Its size is fixed, and its second boundary, whose atoms are held, is 12.5 Å away. The learned potential PET-MAD proposed forms at the boundary from 66 starts. r²SCAN relaxed 6 of those forms, mostly the likeliest to be lowest. The perfect crystal, in a cell of 128 sites, was searched likewise. Throughout, the perfect crystal included, the guest is an added atom. It may prefer another sort of site, which isn't compared here. A guest beside a vacancy wasn't tried, and a large one may lie lower there. Relaxations ran to 0.015 eV/Å, looser than the program's default, on 4 k-points with a Gaussian smearing of 0.25 eV. Each energy is a single point on 26 k-points, at a smearing of 0.15 eV, with a search for lower electronic states, extrapolated to no smearing. In those the program solves a few k-points and interpolates to the rest, which isn't its default, and the search's trials take a coarser mesh. The other cells' meshes are about as dense. The other methods are such single points on r²SCAN's lowest structures, scaled to their own volume of RuAl: PBEsol (480 eV, lengths × 0.9975) and RPBE (480 eV, lengths × 1.0131). Neighbours are an element's atoms up to 1.25 times as far as its nearest. A segregation energy is a form's energy less that of the guest's lowest form in the perfect crystal, so a negative one means that the boundary binds it. Whether the guest would dissolve or precipitate isn't tested.", "known_errors": "In our tests on 6 cases in conducting compounds, twice the area moved the lowest segregation energy by 0.03 eV on average (3% of the mean size, and at most 0.05 eV), and the change in the work of separation by 0.02 eV on average (2% of the mean size, and at most 0.03 eV). Harder searches on other potentials found a form over 0.05 eV lower, in the bulk or at the boundary, in 1 of 20 random cases, and on the faces in 1 of 20. The wider cells were of NiAl, RuAl and TiN, the searches were in those, ZrN and TaN, and neither had a silicide or an antisite. An added guest in a conducting compound has many forms. ", "lab_check": "Too few measurements could be compared to pass or fail our segregation energies in conducting compounds. Against the only one, a loosely measured free energy in NiAl, r²SCAN bound the guest too strongly, by 438% of the measured size.", "clean_boundary": {"method": "r²SCAN", "crystal": "CsCl type", "sigma": 5, "disorientation_deg": 36.87, "energy_J_m2": 1.424, "excess_volume_A": 0.25, "work_of_separation_J_m2": 3.66, "roomiest_hole_radius_A": 2.05, "roomiest_hole_radius_in_the_bulk_A": 1.67, "repeat_in_coincidence_cells": 1, "found_by": "A search of 759 trials on interatomic potentials, ranked by the learned PET-MAD, varied the grains' slide, the boundary's number of atoms and its repeat, at the crystal's composition. r²SCAN relaxed the lowest candidates, and this is the lowest of those that ended soundly, or the simplest that ties with it."}, "in_the_perfect_crystal": [{"form": "interstitial", "r²SCAN": {"nearest_site_of_the_clean_cell_A": 1.49, "guest_to_neighbours_A": {"Al": [1.83, 1.83], "Ru": [2.1, 2.1, 2.1, 2.1]}, "guest_Voronoi_volume_A3": 8.0, "largest_move_of_the_host_A": 0.33, "guest_Bader_charge_e": -1.75}}], "at_the_boundary": [{"form": "interstitial, 1.2 Å from the plane", "such_places_per_nm2": 3.55, "r²SCAN": {"nearest_site_of_the_clean_cell_A": 1.59, "guest_to_neighbours_A": {"Al": [1.8, 1.83, 1.9], "Ru": [2.11, 2.11]}, "guest_Voronoi_volume_A3": 9.7, "largest_move_of_the_host_A": 0.26, "guest_Bader_charge_e": -2.1, "segregation_energy_eV": -0.66}}, {"form": "interstitial, 0.2 Å from the plane", "such_places_per_nm2": 3.55, "r²SCAN": {"nearest_site_of_the_clean_cell_A": 1.44, "guest_to_neighbours_A": {"Ru": [1.94, 1.95, 1.99, 2.0], "Al": [2.59, 2.59, 2.98, 2.98]}, "guest_Voronoi_volume_A3": 10.3, "largest_move_of_the_host_A": 0.58, "guest_Bader_charge_e": -1.02, "segregation_energy_eV": -0.33}}, {"form": "interstitial, 0.7 Å from the plane", "such_places_per_nm2": 3.55, "r²SCAN": {"nearest_site_of_the_clean_cell_A": 1.98, "guest_to_neighbours_A": {"Al": [1.97, 1.97, 1.98, 1.98], "Ru": [2.32, 2.41]}, "guest_Voronoi_volume_A3": 9.5, "largest_move_of_the_host_A": 0.17, "guest_Bader_charge_e": -2.26, "segregation_energy_eV": -0.32}}, {"form": "interstitial, 0.6 Å from the plane", "such_places_per_nm2": 3.55, "r²SCAN": {"nearest_site_of_the_clean_cell_A": 1.96, "guest_to_neighbours_A": {"Al": [1.98, 1.98, 2.22, 2.22, 2.41, 2.41], "Ru": [2.21, 2.35]}, "guest_Voronoi_volume_A3": 9.2, "largest_move_of_the_host_A": 0.16, "guest_Bader_charge_e": -2.22, "segregation_energy_eV": -0.12}}, {"form": "interstitial, 0.3 Å from the plane", "such_places_per_nm2": 3.55, "r²SCAN": {"nearest_site_of_the_clean_cell_A": 1.67, "guest_to_neighbours_A": {"Al": [1.84, 1.86, 2.06], "Ru": [2.06, 2.06]}, "guest_Voronoi_volume_A3": 9.8, "largest_move_of_the_host_A": 0.21, "guest_Bader_charge_e": -1.98, "segregation_energy_eV": -0.06}}, {"form": "interstitial, 0.2 Å from the plane", "such_places_per_nm2": 3.55, "r²SCAN": {"nearest_site_of_the_clean_cell_A": 1.84, "guest_to_neighbours_A": {"Ru": [1.96, 1.97, 2.03, 2.05], "Al": [2.3, 2.3, 2.78, 2.79]}, "guest_Voronoi_volume_A3": 9.4, "largest_move_of_the_host_A": 0.19, "guest_Bader_charge_e": -1.24, "segregation_energy_eV": 0.05}}], "lowest_form": {"segregation_energy_eV": {"r²SCAN": -0.66, "PBEsol": -0.68, "RPBE": -0.72}, "agreement": "The methods agree on the sign. In r²SCAN, PBEsol and RPBE the boundary binds the guest. They span 0.06 eV, or 8% of the largest."}, "cohesion": {"method": "The cell is parted at the weakest cut that was found for the clean boundary (others may be as weak) by 13 Å of vacuum, with a dipole correction, and relaxed. The change in the work of separation is the guest's energy on the faces less that in its lowest form at the boundary (Rice and Wang's measure), so a positive one strengthens it and a negative one embrittles it. This is ideal brittle parting, with no plasticity, and it matters only as far as the guest gathers there. r²SCAN relaxed 4 of the potential's forms on the faces.", "lab_check": "Too few measurements could be compared to pass or fail our changes to cohesion in conducting compounds. r²SCAN had the right sign for 0 of 2 guests that mechanical tests find to strengthen NiAl's boundaries, or for 2 of 2 with the guest left where the cut finds it. No other compound was checked.", "doubts": ["Some of these results are doubtful; see the notes after them."], "with_the_guest_in_its_lowest_form_on_or_just_under_either_face": {"form": "added, 0.7 Å beyond the outermost plane of a face that ends in Ru", "r²SCAN": {"guest_to_neighbours_A": {"Ru": [1.85, 1.85, 2.09]}, "largest_move_of_the_host_A": 0.2, "guest_Bader_charge_e": -0.94, "change_in_work_function_eV": 0.33, "segregation_energy_eV": -1.71}, "change_in_work_of_separation_eV_per_guest": {"r²SCAN": -1.05, "PBEsol": -1.44, "RPBE": -1.38}, "at_this_coverage": {"r²SCAN": {"J_m2": -0.2, "percent_of_the_clean_work": -5.4}}, "agreement": "The methods agree on the sign. In r²SCAN, PBEsol and RPBE it lowers the work of separation of the boundary. They span 0.39 eV, or 27% of the largest."}, "with_the_guest_left_where_that_cut_finds_it": {"form": "added, 0.5 Å beyond the outermost plane of a face that ends in Al", "r²SCAN": {"guest_to_neighbours_A": {"Ru": [1.89, 1.89], "Al": [1.95]}, "largest_move_of_the_host_A": 0.22, "guest_Bader_charge_e": -1.24, "change_in_work_function_eV": 0.03, "segregation_energy_eV": -1.14}, "change_in_work_of_separation_eV_per_guest": {"r²SCAN": -0.48, "PBEsol": -0.54, "RPBE": -0.6}, "at_this_coverage": {"r²SCAN": {"J_m2": -0.09, "percent_of_the_clean_work": -2.5}}, "agreement": "The methods agree on the sign. In r²SCAN, PBEsol and RPBE it lowers the work of this parting, which isn't the easiest. They span 0.12 eV, or 20% of the largest."}, "notes_on_the_results": {"doubts": ["In r²SCAN, PBEsol and RPBE, on the faces, the cell without the guest is magnetic, and the guest can change its moments."]}}, "structure": {"about": "The lowest form at the boundary, relaxed in r²SCAN, in Å, from the guest outwards. The boundary is normal to z.", "cell": [[8.949, 0.0, 0.0], [0.0, 9.433, 0.0], [0.0, 0.0, 25.033]], "atoms": "N 0.00 0.00 0.00; Al 0.00 1.68 0.65; Al 0.00 -1.76 -0.49; Al 0.00 0.44 -1.85; Ru -1.47 -0.51 1.42; Ru 1.47 -0.52 1.42; Ru -1.53 -1.55 -2.52; Ru 1.53 -1.55 -2.52; Al 2.97 1.45 0.69; Al -2.97 1.45 0.69; Al 0.00 0.46 3.36; Al -2.96 -1.62 -0.36; Al 2.96 -1.62 -0.36; Al 0.00 -2.43 2.39; Al -3.00 0.55 -1.86; Al 3.00 0.55 -1.86; Ru -1.52 3.31 -0.60; Ru 1.52 3.31 -0.60; Ru -1.49 2.35 2.44; Ru 1.49 2.35 2.44; Ru -1.51 -3.46 0.42; Ru 1.51 -3.46 0.42; Ru -1.49 1.40 -3.56; Ru 1.49 1.40 -3.56; Al 0.00 3.14 -2.68; Ru 0.00 -4.12 -1.61; Al 0.00 4.19 1.42; Al 2.98 0.43 3.33; Al -2.98 0.43 3.33; Al -2.98 -2.39 2.39; Al 2.98 -2.39 2.39; Al 0.00 -0.47 -4.49; Ru 4.47 -0.52 1.37; Ru 1.48 -1.44 4.25; Ru -1.48 -1.44 4.25; Al 0.00 -3.14 -3.83; Al -2.98 3.18 -2.72; Al 2.98 3.18 -2.72; Al 3.00 4.14 1.40; Al -3.00 4.14 1.40; Ru -4.47 -1.48 -2.44; Ru 3.04 -4.09 -1.58; Ru -3.04 -4.09 -1.58; Al -2.99 -0.46 -4.49; Al 2.99 -0.46 -4.49; Al 0.00 3.31 4.31; Ru -4.47 3.21 -0.60; Ru -1.50 -4.28 3.27; Ru 1.50 -4.28 3.27; Ru 1.49 1.39 5.21; Ru -1.50 1.39 5.21; Ru -4.47 2.33 2.43; Ru 4.47 -3.45 0.43; Al -3.00 -3.14 -3.82; Al 3.00 -3.14 -3.82; Ru -4.47 1.43 -3.59; Al 0.00 2.47 -5.45; Al 0.00 -3.37 5.14; Al 0.00 -0.46 6.17; Al 2.99 3.30 4.31; Ru -1.50 -2.25 -5.58; Al -2.99 3.30 4.31; Ru 1.50 -2.25 -5.58; Ru 4.47 -1.44 4.26; Ru -1.48 4.33 -4.41; Ru 1.48 4.33 -4.41; Ru 1.49 0.56 -6.36; Ru -1.49 0.56 -6.36; Al 2.97 2.48 -5.46; Al -2.97 2.48 -5.46; Al 2.98 -3.36 5.14; Al -2.99 -3.36 5.14; Al 2.98 -0.48 6.15; Al -2.98 -0.48 6.15; Ru 4.47 -4.28 3.26; Ru 4.47 1.38 5.21; Al 0.00 2.31 7.07; Ru -4.47 -2.24 -5.57; Al 0.00 -1.26 -7.42; Ru 1.49 -2.41 7.01; Ru -1.49 -2.41 7.01; Ru 1.49 4.23 6.17; Ru -1.50 4.23 6.17; Ru -4.47 4.34 -4.42; Al 0.00 -4.19 -6.39; Ru 4.47 0.56 -6.37; Al 2.98 2.31 7.07; Al -2.99 2.31 7.07; Al 2.98 -1.25 -7.42; Al -2.98 -1.25 -7.42; Al 2.98 -4.19 -6.39; Al -2.98 -4.19 -6.39; Ru 1.49 3.41 -7.34; Ru -1.49 3.41 -7.34; Ru 1.49 0.43 8.11; Ru -1.49 0.43 8.11; Al 0.00 1.50 -8.22; Ru 4.47 -2.41 7.01; Ru 4.47 4.23 6.17; Al 2.98 1.50 -8.22; Al -2.98 1.50 -8.22; Al 0.00 -1.54 8.78; Ru 1.49 -3.18 -8.29; Ru -1.49 -3.18 -8.29; Al 0.00 -4.20 8.06; Ru 4.47 3.41 -7.34; Ru 4.47 0.43 8.11; Al 2.98 -1.54 8.78; Al -2.98 -1.54 8.78; Ru 1.49 -0.33 -9.29; Ru -1.49 -0.33 -9.29; Al 2.98 -4.20 8.06; Al -2.99 -4.20 8.06; Ru 1.49 3.36 8.94; Ru -1.49 3.36 8.94; Al 0.00 1.60 9.77; Ru 4.47 -3.18 -8.29; Al 0.00 4.41 -9.23; Ru 4.47 -0.33 -9.29; Al 2.98 1.60 9.77; Al -2.99 1.60 9.77; Al 0.00 -2.24 -10.15; Ru 1.49 2.49 -10.08; Ru -1.49 2.49 -10.08; Ru 4.47 3.36 8.94; Al 2.98 4.41 -9.23; Al -2.99 4.41 -9.23; Ru 1.49 -3.21 10.11; Ru -1.49 -3.21 10.11; Al 2.98 -2.24 -10.15; Al -2.99 -2.24 -10.15; Ru 0.00 -0.49 10.97; Al 0.00 0.72 -11.14; Ru 4.47 2.49 -10.08; Ru 2.98 -0.49 10.97; Ru -2.99 -0.49 10.97; Al 0.00 4.19 10.71; Ru 4.47 -3.21 10.11; Al 2.98 0.72 -11.14; Al -2.99 0.72 -11.14; Al 2.98 4.19 10.71; Al -2.99 4.19 10.71; Ru 1.49 -4.08 -11.23; Ru -1.49 -4.08 -11.23; Ru 1.49 1.65 11.88; Ru -1.49 1.65 11.88; Ru 1.49 -1.11 -12.07; Ru -1.49 -1.11 -12.07; Al 0.00 3.38 -11.80; Al 0.00 -2.93 12.13; Al 2.98 3.38 -11.80; Al -2.99 3.38 -11.80; Ru 4.47 -4.08 -11.23; Ru 4.47 1.65 11.88; Al 2.98 -2.93 12.13; Al -2.99 -2.93 12.13; Ru 4.47 -1.11 -12.07"}, "run_times": ["relaxations with the learned potential PET-MAD, which propose the guest's sites, 3 runs (128 to 156 atoms): 101 to 361 s each on 16 vCPUs (AMD EPYC).", "r²SCAN relaxation, 11 runs (128 to 157 atoms): 128 to 444 s each on 8 vCPUs (AMD EPYC).", "r²SCAN single point, with a search for lower electronic states, in the DFT code, 9 runs (128 to 157 atoms): 37 to 219 s each on one H200.", "PBEsol stresses of the perfect crystal, for its lattice, in the DFT code (2 atoms): 5 s on 16 vCPUs (AMD EPYC).", "PBEsol single point, with a search for lower electronic states, in the DFT code, 4 runs (129 to 157 atoms): 23 to 162 s each on one H100.", "PBEsol single point, with a search for lower electronic states, in the DFT code, 3 runs (128 to 157 atoms): 22 to 134 s each on one H200.", "RPBE stresses of the perfect crystal, for its lattice, in the DFT code (2 atoms): 5 s on 16 vCPUs (AMD EPYC).", "RPBE single point, with a search for lower electronic states, in the DFT code, 4 runs (129 to 157 atoms): 22 to 78 s each on one H200.", "RPBE single point, with a search for lower electronic states, in the DFT code, 3 runs (128 to 157 atoms): 24 to 93 s each on one H100.", "r²SCAN single point, with a search for lower electronic states, in the DFT code, 5 runs (156 to 157 atoms): 53 to 396 s each on one H100.", "r²SCAN relaxation, 5 runs (156 to 157 atoms): 27 to 41 s each on one H100.", "r²SCAN relaxation, 3 runs (156 to 157 atoms): 27 to 36 s each on one H200."]}